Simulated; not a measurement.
{"material": "amorphous SiO₂/largely crystalline HfO₂ with an oxide layer of 50% Ce and 50% Sn", "family": "dipole layers between amorphous silica and largely crystalline hafnia", "design": {"dopant": "Sn", "codopant": "Ce", "share": 50}, "added_cations_1e14_per_cm2": {"Ce": 3.63, "Sn": 3.63}, "method": "Learned potentials made this structure. NEP89 quenched the two films, and PET-MAD relaxed them, and then, with every mass set to 25 u, melted the middle of the stack at 5000 K, held it at 3200 K for 4.5 ps, cooled it to 1400 K in 9 ps and then to 100 K, and relaxed it. r²SCAN at 500 eV (PAW, Γ point, dipole correction) then relaxed it for up to 12 steps, towards 0.12 eV/Å. Atoms tagged 0 stayed where the potentials put them, and those tagged 2 moved as one body. The undoped stacks' and crystalline oxides' values were calculated beforehand in the DFT code, with the same PAW files. A threshold shift is the vacuum step of a blank, which is the same stack with a layer of HfO₂, less this stack's.", "check_against_measurements": "This method missed its check: for six elements, differences between mean shifts were 0.32 V off, where 0.25 was allowed and predicting no change gives 0.44. That supports a large change's direction, and not its size. The other quantities are unchecked. No measured shift was compared for Ce. No measured shift was compared for Sn.", "limits": "There is no silicon channel, gate metal or fixed charge, and the layer was put at the interface by hand. The potentials have no explicit long-range electrostatics. PET-MAD's energies favour large dipoles more than r²SCAN's do, so it probably exaggerates differences between layers. The slab's free faces can set its gap. The melt's height is fixed by an assumed volume for each oxide, which the added thickness mostly repeats.", "note": "This is one small glass. Its step scatters from glass to glass by 0.6 to 1.2 V, depending on the layer, so only the mean of many is a prediction. A state's shares are as the DFT code divides it among the atoms, and another division would give other shares.", "zero_of_the_shifts": "The blank only adds HfO₂ to HfO₂, which should shift nothing, yet its vacuum step lies 0.26 ± 0.05 V from that of the stack with no layer, for an unknown cause. So the zero of these shifts is unsure by about that much, and those from the blank were mostly more negative than the measured ones.", "threshold_shift_of_all_cells_V": {"mean": -0.331, "standard_error": 0.055, "cells": 119, "mean_from_the_stack_with_no_layer": -0.073}, "r2SCAN": {"vacuum_step_hafnia_less_silica_eV": -1.721, "slab_gap_eV": 1.571, "highest_filled_state_shares": {"Si": 0.01, "O": 0.93, "Hf": 0.01, "Sn": 0.0, "Ce": 0.04}, "lowest_empty_state_shares": {"Si": 0.0, "O": 0.03, "Hf": 0.0, "Sn": 0.0, "Ce": 0.97}, "threshold_shift_V": 0.095, "largest_force_left_eV_per_angstrom": 0.104, "dopants": {"Ce": {"effective_coordination_number": 4.07, "oxygen_bond_angstrom": 2.196, "share_of_its_oxygens_on_Si": 0.41, "share_of_its_oxygens_on_Hf": 0.41}, "Sn": {"effective_coordination_number": 5.63, "oxygen_bond_angstrom": 2.058, "share_of_its_oxygens_on_Si": 0.25, "share_of_its_oxygens_on_Hf": 0.6}}, "Si_O_Si_bridges": 42, "oxygens_on_one_Si": 12, "O_O_bonds": 0}, "structure_from_the_learned_potentials": {"cell_angstrom": [10.5, 10.5, 30.0], "elements": "Si Si O O Si O O Si O Si Si Si O O O O Si Si O O O O Si O O O O O Si O Si O O O O O Si O Si O Si O O O O O O O O O Si O Si Si Si Si O Si O O O O O Si Si O O O O O O Si O O O O O O Hf O O O O O Hf O O Hf O Hf O O Hf O O O Hf Hf O Hf Hf O O Hf O O O O Hf Hf O Hf Hf Hf O O O O Hf O O O O O O O Hf O Hf Hf O O Hf O O O O Hf Hf Hf O Hf O O O O Sn O O Sn Ce O O Ce O Ce Sn O O O O Sn O Ce O O O O", "tags": "100111101110010111010010101001011010100111000111111010001110000100111010112212212112222221111121121222211212222121211112221111112122212121211122111111111111111111111111", "positions_angstrom": [[6.496, 3.124, 13.488], [10.06, 7.42, 6.546], [2.42, 7.739, 7.684], [3.622, 8.066, 10.014], [0.76, 8.8, 14.325], [0.756, 3.382, 9.784], [7.842, 6.293, 10.234], [6.4, 3.985, 7.092], [6.548, 0.24, 11.285], [4.786, 8.275, 14.005], [8.758, 2.589, 11.321], [7.18, 6.887, 6.239], [9.618, 8.591, 7.597], [9.11, 6.3, 15.976], [2.889, 2.609, 8.608], [9.07, 10.102, 11.768], [1.146, 2.639, 11.208], [7.67, 4.741, 9.842], [6.654, 5.325, 6.149], [1.729, 3.753, 12.197], [2.307, 5.9, 5.888], [6.117, 7.909, 5.509], [5.027, 4.621, 11.357], [0.992, 3.598, 7.082], [6.358, 4.212, 10.568], [8.722, 7.001, 5.68], [9.814, 7.662, 11.087], [6.251, 1.048, 8.656], [8.091, 9.01, 7.962], [6.554, 6.987, 16.595], [3.432, 8.661, 8.534], [1.984, 1.269, 10.807], [2.804, 9.668, 18.864], [0.709, 1.144, 8.529], [8.903, 4.091, 10.688], [4.889, 4.062, 7.661], [8.326, 7.113, 11.562], [2.571, 5.163, 8.362], [4.986, 8.916, 6.134], [5.578, 0.553, 17.076], [1.635, 0.264, 9.537], [0.742, 9.166, 12.758], [0.806, 8.001, 5.641], [0.138, 6.085, 7.306], [6.625, 2.439, 6.511], [5.206, 3.87, 12.78], [8.322, 1.701, 10.04], [7.21, 8.265, 11.708], [8.678, 6.564, 13.055], [2.212, 6.671, 11.838], [3.639, 7.339, 11.466], [2.778, 10.134, 8.527], [10.351, 9.164, 11.426], [1.266, 2.675, 8.417], [3.678, 4.028, 8.728], [6.469, 0.862, 7.031], [4.807, 6.201, 11.533], [7.518, 9.775, 12.179], [7.64, 2.539, 12.475], [7.447, 4.266, 8.291], [7.717, 10.283, 6.975], [4.834, 8.659, 7.74], [3.55, 8.438, 5.447], [7.221, 0.55, 9.842], [1.484, 5.181, 7.137], [7.299, 7.582, 7.725], [4.928, 9.7, 14.807], [7.897, 9.623, 9.417], [10.213, 2.187, 11.873], [5.354, 0.035, 6.106], [4.149, 8.464, 12.532], [2.321, 7.546, 6.069], [9.961, 7.484, 19.574], [5.958, 9.434, 19.247], [3.634, 4.326, 24.502], [6.08, 7.82, 24.55], [6.658, 4.29, 17.013], [6.399, 6.068, 22.737], [7.516, 0.82, 23.017], [3.698, 7.533, 14.982], [3.679, 6.065, 22.541], [8.341, 1.45, 15.952], [0.168, 4.549, 17.419], [8.933, 9.568, 22.541], [7.517, 4.319, 23.023], [8.887, 7.82, 24.498], [3.633, 0.821, 24.492], [2.268, 7.817, 23.019], [6.075, 0.816, 24.542], [7.884, 7.626, 15.063], [2.778, 5.314, 16.223], [0.082, 2.203, 19.517], [8.924, 9.503, 20.328], [0.988, 7.18, 14.406], [8.881, 0.822, 24.494], [2.044, 5.986, 19.121], [1.171, 4.082, 19.106], [10.181, 6.068, 24.126], [0.712, 0.244, 17.315], [2.268, 4.319, 23.024], [4.933, 9.566, 24.121], [6.398, 2.57, 22.735], [1.153, 9.569, 22.739], [6.331, 4.249, 19.075], [0.748, 9.579, 10.162], [6.078, 4.315, 24.553], [7.813, 7.9, 20.93], [8.927, 2.573, 22.541], [4.93, 6.067, 24.129], [2.265, 0.82, 23.022], [3.678, 2.576, 22.543], [8.802, 6.11, 20.433], [7.52, 7.818, 23.023], [3.879, 2.532, 20.392], [1.149, 6.068, 22.732], [7.634, 9.289, 16.253], [4.877, 5.693, 18.535], [5.206, 2.592, 18.831], [8.922, 2.693, 20.437], [8.885, 4.326, 24.499], [3.681, 9.566, 22.537], [1.148, 2.569, 22.732], [2.428, 4.186, 20.876], [10.094, 4.535, 20.285], [4.948, 4.323, 20.661], [7.636, 4.298, 20.88], [6.413, 0.905, 18.821], [4.961, 7.542, 20.376], [10.18, 9.567, 24.128], [3.707, 5.933, 20.368], [0.83, 7.816, 24.549], [0.824, 0.82, 24.551], [4.93, 2.568, 24.128], [2.526, 0.854, 20.898], [0.828, 4.316, 24.549], [7.761, 2.639, 18.828], [3.637, 7.819, 24.491], [1.345, 7.952, 19.146], [10.179, 2.569, 24.126], [6.046, 7.536, 18.537], [2.51, 2.499, 18.796], [4.166, 9.469, 20.455], [6.404, 9.567, 22.729], [8.927, 6.07, 22.541], [4.317, 7.913, 17.507], [7.997, 0.821, 20.863], [1.418, 0.761, 19.148], [5.868, 1.947, 14.365], [0.365, 9.744, 19.993], [6.568, 0.388, 15.333], [8.498, 4.054, 16.118], [9.836, 9.054, 15.107], [2.518, 7.858, 20.87], [4.708, 5.853, 16.107], [3.912, 4.119, 10.314], [3.266, 9.347, 16.471], [9.354, 10.369, 16.682], [7.284, 4.222, 14.404], [8.444, 10.296, 18.54], [7.453, 6.074, 18.997], [1.328, 7.74, 17.154], [0.809, 6.008, 16.111], [6.087, 7.316, 14.116], [0.625, 5.546, 12.75], [0.205, 4.685, 14.58], [5.069, 0.81, 20.512], [1.903, 9.731, 14.96], [7.389, 9.835, 13.765]]}, "structure_after_r2SCAN": {"cell_angstrom": [10.5, 10.5, 30.0], "elements": "Si Si O O Si O O Si O Si Si Si O O O O Si Si O O O O Si O O O O O Si O Si O O O O O Si O Si O Si O O O O O O O O O Si O Si Si Si Si O Si O O O O O Si Si O O O O O O Si O O O O O O Hf O O O O O Hf O O Hf O Hf O O Hf O O O Hf Hf O Hf Hf O O Hf O O O O Hf Hf O Hf Hf Hf O O O O Hf O O O O O O O Hf O Hf Hf O O Hf O O O O Hf Hf Hf O Hf O O O O Sn O O Sn Ce O O Ce O Ce Sn O O O O Sn O Ce O O O O", "tags": "100111101110010111010010101001011010100111000111111010001110000100111010112212212112222221111121121222211212222121211112221111112122212121211122111111111111111111111111", "positions_angstrom": [[6.5, 3.035, 13.496], [10.06, 7.42, 6.546], [2.42, 7.739, 7.684], [3.632, 8.045, 10.011], [0.703, 8.636, 14.332], [0.766, 3.362, 9.802], [7.835, 6.24, 10.253], [6.4, 3.985, 7.092], [6.537, 0.211, 11.28], [4.773, 8.129, 14.011], [8.771, 2.541, 11.323], [7.18, 6.887, 6.239], [9.618, 8.591, 7.597], [9.073, 6.086, 15.999], [2.889, 2.609, 8.608], [9.06, 10.052, 11.795], [1.162, 2.588, 11.208], [7.673, 4.697, 9.848], [6.654, 5.325, 6.149], [1.767, 3.684, 12.2], [2.307, 5.9, 5.888], [6.117, 7.909, 5.509], [5.042, 4.559, 11.358], [0.992, 3.598, 7.082], [6.371, 4.138, 10.573], [8.722, 7.001, 5.68], [9.791, 7.619, 11.088], [6.251, 1.048, 8.656], [8.091, 9.01, 7.962], [6.492, 6.727, 16.599], [3.432, 8.661, 8.534], [1.992, 1.232, 10.798], [2.701, 9.378, 18.862], [0.709, 1.144, 8.529], [8.907, 4.044, 10.694], [4.889, 4.062, 7.661], [8.308, 7.073, 11.57], [2.571, 5.163, 8.362], [4.986, 8.916, 6.134], [5.55, 0.349, 17.087], [1.619, 0.241, 9.53], [0.718, 9.054, 12.778], [0.806, 8.001, 5.641], [0.138, 6.085, 7.306], [6.625, 2.439, 6.511], [5.223, 3.805, 12.786], [8.336, 1.656, 10.045], [7.195, 8.225, 11.684], [8.649, 6.519, 13.064], [2.228, 6.608, 11.817], [3.649, 7.279, 11.445], [2.778, 10.134, 8.527], [10.338, 9.112, 11.438], [1.266, 2.675, 8.417], [3.678, 4.028, 8.728], [6.469, 0.862, 7.031], [4.827, 6.142, 11.518], [7.496, 9.73, 12.174], [7.66, 2.48, 12.487], [7.447, 4.266, 8.291], [7.717, 10.283, 6.975], [4.834, 8.659, 7.74], [3.55, 8.438, 5.447], [7.211, 0.529, 9.842], [1.484, 5.181, 7.137], [7.299, 7.582, 7.725], [4.88, 9.537, 14.844], [7.887, 9.606, 9.419], [10.227, 2.151, 11.882], [5.354, 0.035, 6.106], [4.149, 8.373, 12.546], [2.321, 7.546, 6.069], [9.867, 7.204, 19.633], [5.792, 9.152, 19.212], [3.525, 4.028, 24.517], [5.971, 7.522, 24.565], [6.587, 3.996, 17.032], [6.29, 5.77, 22.753], [7.407, 0.522, 23.033], [3.688, 7.35, 14.964], [3.57, 5.767, 22.556], [8.3, 1.245, 15.996], [0.09, 4.302, 17.414], [8.824, 9.27, 22.556], [7.408, 4.021, 23.039], [8.778, 7.522, 24.514], [3.524, 0.523, 24.508], [2.159, 7.519, 23.034], [5.966, 0.518, 24.558], [7.859, 7.409, 15.054], [2.673, 5.118, 16.194], [-0.009, 1.922, 19.556], [8.839, 9.2, 20.352], [0.951, 7.025, 14.408], [8.772, 0.524, 24.509], [1.948, 5.709, 19.142], [1.065, 3.813, 19.121], [10.072, 5.77, 24.142], [0.599, 0.006, 17.339], [2.159, 4.021, 23.039], [4.824, 9.268, 24.136], [6.289, 2.272, 22.75], [1.044, 9.271, 22.755], [6.226, 3.952, 19.094], [0.728, 9.565, 10.178], [5.969, 4.017, 24.568], [7.686, 7.608, 20.932], [8.818, 2.275, 22.556], [4.821, 5.769, 24.144], [2.156, 0.522, 23.037], [3.569, 2.278, 22.558], [8.682, 5.826, 20.447], [7.41, 7.52, 23.038], [3.772, 2.244, 20.413], [1.04, 5.77, 22.747], [7.56, 9.075, 16.215], [4.789, 5.404, 18.541], [5.101, 2.3, 18.861], [8.82, 2.407, 20.458], [8.776, 4.028, 24.514], [3.572, 9.268, 22.552], [1.039, 2.271, 22.747], [2.312, 3.894, 20.886], [9.969, 4.249, 20.264], [4.839, 4.038, 20.678], [7.524, 4.007, 20.9], [6.321, 0.618, 18.87], [4.857, 7.256, 20.396], [10.071, 9.269, 24.144], [3.612, 5.653, 20.379], [0.721, 7.518, 24.564], [0.715, 0.522, 24.566], [4.821, 2.27, 24.143], [2.423, 0.548, 20.904], [0.719, 4.018, 24.564], [7.661, 2.343, 18.86], [3.528, 7.521, 24.507], [1.238, 7.672, 19.16], [10.07, 2.271, 24.141], [5.95, 7.246, 18.552], [2.402, 2.222, 18.813], [4.047, 9.186, 20.471], [6.295, 9.269, 22.745], [8.818, 5.772, 22.556], [4.222, 7.592, 17.517], [7.891, 0.52, 20.872], [1.316, 0.479, 19.157], [5.889, 1.852, 14.379], [0.268, 9.469, 20.013], [6.511, 0.238, 15.338], [8.445, 3.824, 16.167], [9.765, 8.863, 15.095], [2.412, 7.576, 20.885], [4.629, 5.621, 16.102], [3.921, 4.084, 10.312], [3.232, 9.107, 16.485], [9.262, 10.124, 16.704], [7.278, 4.126, 14.431], [8.342, 9.977, 18.562], [7.362, 5.772, 18.997], [1.195, 7.493, 17.176], [0.717, 5.792, 16.092], [6.085, 7.194, 14.096], [0.627, 5.454, 12.709], [0.177, 4.538, 14.525], [4.968, 0.522, 20.553], [1.84, 9.535, 15.025], [7.324, 9.773, 13.75]]}, "run_times": ["melt and quench of 2 cells with the learned potential PET-MAD, 64 runs (168 atoms): 2,200 to 5,643 s each on 4 vCPUs (AMD EPYC, Intel Xeon).", "r²SCAN relaxation, 127 runs (168 atoms): 482 to 7,716 s each on 16 vCPUs (AMD EPYC, Intel Xeon).", "HSE06 single point, 4 runs (168 atoms): 494 to 1,278 s each on 16 vCPUs (AMD EPYC, Intel Xeon)."]}